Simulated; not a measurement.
{"series": "Knocking Cu, kicked with any ligands of its own, off bare Cu(111), along the normal, after a modification (added Br)", "what_changes": "the coverage, and with it the site", "about": "These values are gathered from the members' own records, and the series may have further members that aren't given here. A pair of members is compared in the methods that have both. The methods disagree on it if two put it in opposite orders, each by more than any stated margin, and it's otherwise too close to tell if one is within that margin. Signs are counted likewise. A percentage is null where the mean size is within the margin. Agreement between methods doesn't show that they're right.", "quantities": [{"quantity": "the frozen removal energy, in eV", "methods_and_checks": ["In VASP, on few k-points. The energy to take the kicked atoms far away with every atom frozen, theirs and the slab's, as single points on the r²SCAN structure. The slab and the free atoms are each neutral, and each the lowest that a few starting spins led to. The other methods start from r²SCAN's electronic states, and only rVV10 has long-range dispersion. Nothing relaxes, so it's more than a desorption energy. It can't be measured."], "members": [{"member": "none: Cu from atom 48, with 9 bonds to Cu", "note": "Its own record lists doubts.", "r²SCAN": 4.69, "r²SCAN+rVV10": 4.95, "PBEsol": 4.92, "RPBE": 3.53}, {"member": "6 in the cell, or 9.1 per nm²: CuBr from atom 55, with 6 bonds to Br and Cu", "note": "Its own record lists doubts.", "r²SCAN": 1.87, "r²SCAN+rVV10": 2.21, "PBEsol": 2.09, "RPBE": 0.86}, {"member": "9 in the cell, or 13.7 per nm²: Cu from atom 51, with 4 bonds to Br", "r²SCAN": 4.88, "r²SCAN+rVV10": 5.07, "PBEsol": 5.02, "RPBE": 3.74}, {"member": "12 in the cell, or 18.2 per nm²: Cu from atom 38, with 5 bonds to Br and Cu", "note": "Its own record lists doubts.", "r²SCAN": 5.04, "r²SCAN+rVV10": 5.23, "PBEsol": 5.09, "RPBE": 3.81}], "agreement": {"margin": 0.1, "all methods": {"on_each_member's_sign": {"agree": 4, "disagree": 0}, "on_each_pair's_order": {"agree": 4, "disagree": 0, "too_close_to_tell": 2}}, "r²SCAN+rVV10 against r²SCAN": {"on_each_member's_sign": {"agree": 4, "disagree": 0}, "on_each_pair's_order": {"agree": 6, "disagree": 0}, "mean_difference": 0.245, "mean_absolute_difference_as_percent_of_the_mean_size": 5.9, "mean_absolute_difference_in_changes_between_members_as_percent_of_their_mean_size": 5.4}, "PBEsol against r²SCAN": {"on_each_member's_sign": {"agree": 4, "disagree": 0}, "on_each_pair's_order": {"agree": 4, "disagree": 0, "too_close_to_tell": 2}, "mean_difference": 0.16, "mean_absolute_difference_as_percent_of_the_mean_size": 3.9, "mean_absolute_difference_in_changes_between_members_as_percent_of_their_mean_size": 6.4}, "RPBE against r²SCAN": {"on_each_member's_sign": {"agree": 4, "disagree": 0}, "on_each_pair's_order": {"agree": 5, "disagree": 0, "too_close_to_tell": 1}, "mean_difference": -1.14, "mean_absolute_difference_as_percent_of_the_mean_size": 27.5, "mean_absolute_difference_in_changes_between_members_as_percent_of_their_mean_size": 7.0}}}]}